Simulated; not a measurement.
{"formula": "LaMg4Ge2", "space_group": "P4_2/mnm", "property": "Bader charges", "method": {"name": "r²SCAN, with Bader's analysis of the density", "program": "our DFT code", "known_error": "In our tests on over 100 crystals, our DFT code's and VASP's mean charges of an element differed by 0.01 e in the median, and by about 0.3 e at most, in perchlorates, where our DFT code's match a calculation with all the electrons."}, "notes": ["A Bader charge is not an oxidation state: in a salt it's usually smaller, and in an alloy it also counts how the atoms share the space.", "Our own script averages the atoms' charges, and gives any maximum of the density on a bond between two like atoms of a non-metal or metalloid to those atoms.", "Electrons between the atoms, as in an electride, count as an atom's unless the density has a maximum there."], "caution": "Some of these results are doubtful; see the notes after them.", "values": {"mean_charges_e": {"La": 1.4, "Mg": null, "Ge": -2.91}, "mean_basin_volumes_Å3": {"La": 25.6, "Mg": 8.4, "Ge": 43.5}, "electrons_outside_the_atoms_per_formula_unit": null}, "structure": {"cell": {"a": 8.524, "c": 4.297}, "sites": [["La", "2a", 0, 0, 0], ["Mg", "8i", 0.1603, 0.5912, 0], ["Ge", "4f", 0.2963, 0.2963, 0]], "relaxed_in": "r²SCAN", "starting_structure": "a calculated one from the Alexandria database"}, "ground_state": {"method": "r²SCAN", "program": "our DFT code", "energy_above_hull_meV_per_atom": 34, "magnetic_order": "none"}, "notes_on_the_results": {"notes": ["The density has maxima away from the nuclei, whose 1.02 electrons per formula unit belong to no atom.", "Some are so faint that a small change of the density could remove them. Mg has +1.36 e with them and about +1.11 without, so its charge is not settled.", "The basins leave out 6% of the cell, where the density is under 0.001 electrons per bohr³ or belongs to no atom."]}, "run_times": {"this_property": ["Our DFT code, r²SCAN single point with Bader charges (14 atoms, 256 k-points): 47 s on 4 vCPUs (AMD EPYC)."]}}